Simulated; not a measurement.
{"property": "XPS core-level shifts at a defect", "host": "4H-SiC", "formula": "SiC", "space_group": "P6_3mc", "defect": "P on a site of C next to an interstitial C", "symbol": "P_C–C_i(+1)", "charge": 1, "series": ["Core-level shifts of P in 4H-SiC", "Core-level shifts of the host's atoms around a guest on a site of C next to an interstitial C in 4H-SiC"], "method": "Every value is calculated by DFT, and not measured, in the plane-wave PAW program VASP 6.6.1. The cell has 160 sites, on a lattice from r²SCAN in our DFT code, with one mean-value k-point, a cutoff of 410 eV and the PAW files C, P_GW and Si_GW. The start is the lowest state of this charge in an earlier search of many sites, shapes and spins, in r²SCAN and HSE06, and in further HSE06 relaxations that bettered it. Its relaxation is in the meta-GGA r²SCAN, as a closed shell. That state's bonds, charges and core levels are used to choose at most three atoms, within 5.5 Å of the defect. On that structure, r²SCAN, the screened hybrid HSE06 and the GGA PBEsol give each one's binding energy as the difference of two total energies (ΔSCF), without and with a whole core hole. Its electron leaves the cell, the valence electrons relax, and the atoms and the other core electrons are held. The hole has no spin, and there is no spin–orbit coupling. Such an energy holds a constant of the PAW file, so only its shift is given, from a reference in the same supercell. Our own code aligns each cell with the perfect one by its far atoms' core levels, and takes out the potential of a charged defect's images, as Kumagai and Oba's point charges (Phys. Rev. B 89, 195205) in the crystal's calculated static permittivity. Bader charges are from critic2, with the smooth valence density summed in the whole density's basins, so they can differ from all-electron ones. The warm-ups start from neutral atoms' density, which in a charged cell draws a harmless warning from VASP's mixer (BRMIX).", "definitions": "A positive shift is to a higher binding energy. It's that between two peaks of one sample, with one Fermi level, in the limit of few defects. A defect that moves the Fermi level also moves all the peaks together, which isn't counted. A charged defect's own potential is counted, with no screening by free carriers or by a nearby defect of the other sign. The initial-state part is from the Kohn–Sham core level in the ground state, and the screening part is the rest, which is negative where the electrons screen the hole better than at the reference. The final state is the one that an SCF with a closed shell reached, and there are no satellites, widths or intensities. Few atoms lie beside a dilute defect, so a shift doesn't show that its peak could be seen. A small v is a vacancy.", "lab_check": "This method missed its lab check, whose mark was a mean miss of 25%. On 36 shifts of a host's atom with one or two known bonds changed, r²SCAN's mean miss was 0.63 eV, or 56% of the measured shifts' mean size (59% in HSE06 and 52% in PBEsol). Of the 34 that were measured at 0.3 eV or more, it gave 33 the right sign and 1 almost no shift, but it gave the smaller shift of Si–H in silicon the wrong sign. All are lines of O, C, Si, Ge or As, so no metal's line was checked, and none was measured at a lone defect in a bulk crystal. They are of the same bond at a surface, at an interface or in a film, where its strain, screening and charge differ. Our shift was too large in 13 of the 14 where our defect was charged (mostly O–H), and too small in 15 of the 22 where it was neutral. On 6 shifts between two forms of a guest, mostly in heavily doped or implanted samples, r²SCAN's mean miss was 2.55 eV (89%), with every sign right. Most of that miss is from two shifts in SiO₂ between forms of opposite charge, which it made about 2.5 times too large.", "known_error": "In our tests in r²SCAN, a cell about twice as large moved 35 shifts at 16 charged defects by a mean 0.02 eV (1.5% of their mean size) and at most 0.08, and 12 shifts at 6 neutral ones by a mean 0.04 eV (6%) and at most 0.15, at a deep defect in silicon. A cutoff of 600 eV with harder PAW files for the light elements moved 20 shifts by a mean 0.01 eV (0.7%). Like atoms' core levels in the perfect cells differ by up to 0.04 eV, and mostly by under 0.01, so a shift of under 0.1 eV means little. Searching 61 defects again, with three times the random moves, found a lower state at 7 of their 183 stable charges (4%).", "notes": ["The two parts aren't bonded to each other, but lie on opposite sides of one Si.", "In our tests on a few gas molecules, the frozen core of this PAW file for P made P 2p shifts about 8% larger than all-electron ΔSCF's in PySCF.", "In our tests on a few gas molecules, the frozen core of this PAW file for Si made Si 2p shifts about 10% larger than all-electron ΔSCF's in PySCF with bonds to F or Cl, and about 20% with bonds to O."], "lines": [{"line": "P 2p", "atom": "P1", "which": "the defect's own P", "neighbours_in_r²SCAN": "4 Si at 2.15 to 2.29 Å", "Bader_charge_in_r²SCAN_e": -1.95, "against": "the line of P_Si(+1) in the same crystal", "shift_eV": {"r²SCAN": -3.46, "HSE06": -3.53, "PBEsol": -3.22}, "agreement_between_methods": "The three methods agree on the sign. They span 0.31 eV, or 9% of their mean size.", "parts_in_r²SCAN_eV": {"initial_state": -3.32, "screening": -0.14}, "alignment_and_images_included_in_r²SCAN_eV": 0.08, "reference_sites_in_r²SCAN": [{"neighbours": "4 C at 1.82 Å", "Bader_charge_e": 2.33}]}, {"line": "C 1s", "atom": "C2", "which": "part of the defect itself, on no site of C's own or sharing one", "neighbours_in_r²SCAN": "1 C at 1.36 Å and 3 Si at 1.84 to 1.90 Å", "Bader_charge_in_r²SCAN_e": -1.65, "against": "the mean line of C's sites in the perfect crystal", "shift_eV": {"r²SCAN": 0.15, "HSE06": 0.14, "PBEsol": 0.14}, "agreement_between_methods": "The three methods agree on the sign. They span 0.01 eV, or 7% of their mean size.", "parts_in_r²SCAN_eV": {"initial_state": 0.13, "screening": 0.02}, "alignment_and_images_included_in_r²SCAN_eV": 0.42, "reference_sites_in_r²SCAN": [{"share": 0.5, "neighbours": "4 Si at 1.88 to 1.90 Å", "Bader_charge_e": -2.73, "shift_from_the_mean_eV": -0.03}, {"share": 0.5, "neighbours": "4 Si at 1.89 Å", "Bader_charge_e": -2.73, "shift_from_the_mean_eV": 0.03}]}, {"line": "Si 2p", "atom": "Si9", "which": "the Si whose bonds the defect changes most, or one of several such, which is on or near a site of its own, 2.2 Å from the nearest part of the defect", "neighbours_in_r²SCAN": "3 C at 1.86 to 1.87 Å and 1 P at 2.16 Å", "Bader_charge_in_r²SCAN_e": 2.66, "against": "the line of Si on the same kind of site in the perfect crystal", "shift_eV": {"r²SCAN": 0.23, "HSE06": 0.24, "PBEsol": 0.23}, "shift_from_the_mean_line_of_all_its_sites_eV": {"r²SCAN": 0.24, "HSE06": 0.26, "PBEsol": 0.25}, "agreement_between_methods": "The three methods agree on the sign. They span 0.01 eV, or 4% of their mean size.", "parts_in_r²SCAN_eV": {"initial_state": 0.31, "screening": -0.08}, "alignment_and_images_included_in_r²SCAN_eV": 0.41, "reference_sites_in_r²SCAN": [{"share": 0.5, "neighbours": "4 C at 1.88 to 1.89 Å", "Bader_charge_e": 2.74, "shift_from_the_mean_eV": -0.02}, {"is_this_atom's": true, "share": 0.5, "neighbours": "4 C at 1.89 to 1.90 Å", "Bader_charge_e": 2.73, "shift_from_the_mean_eV": 0.02}]}], "structure_in_r²SCAN": {"shape": "One P lies on a 4-fold site of C, with 4 Si at 2.15 to 2.29 Å. One C lies 0.80 Å from a 4-fold site of C, with 1 C at 1.36 Å and 3 Si at 1.84 to 1.90 Å. Those two atoms are 4.18 Å apart. Of the host's other atoms, these have drawn apart: Si–C from 1.89 to 2.58 Å and Si–C from 1.89 to 2.54 Å. The site of C that holds P is of kind 2 of 2, which has 4 Si at 1.89 Å in the perfect crystal. The site of C that holds C and C is of kind 2 of 2, which has 4 Si at 1.89 Å in the perfect crystal.", "largest_force_eV_per_Å": 0.02, "triplet_above_the_closed_shell_at_this_structure_and_k_point_eV": 0.74, "nearest_and_most_shifted_atoms": {"columns": "atom, x, y and z (Å from the defect's middle), Bader charge (e), and initial-state shift (eV; C 1s, P 2p and Si 2p) from its own site in the perfect crystal, or for one of the defect's own atoms from its reference", "rows": ["P1 0.010 0.191 2.081 -1.95 -3.32", "C2 -0.010 -0.191 -2.081 -1.65 +0.13", "C3 0.022 0.700 -3.112 -1.40 +1.56", "Si4 -1.699 -0.924 -2.070 +2.75 +0.38", "Si5 1.701 -0.894 -2.068 +2.74 +0.46", "Si6 0.004 0.169 -0.212 +2.73 +0.16", "Si7 -1.698 1.168 2.948 +2.66 +0.28", "Si8 1.722 1.172 2.943 +2.66 +0.29", "Si9 0.010 -1.786 2.943 +2.66 +0.31", "Si10 0.027 2.286 -2.210 +2.77 +0.02", "C11 -1.656 -0.787 -0.212 -2.69 +0.07", "C12 1.666 -0.774 -0.214 -2.69 +0.08", "Si13 0.010 0.257 -4.877 +2.76 +0.14", "C14 0.018 2.063 -0.348 -2.71 +0.25", "C15 1.573 -2.563 -2.802 -2.75 +0.24", "C16 -1.573 -2.590 -2.807 -2.75 +0.23", "C17 -3.047 0.162 -2.791 -2.72 +0.53", "C18 3.061 0.183 -2.786 -2.72 +0.56", "C19 0.013 -1.611 4.806 -2.72 +0.41", "C20 -1.551 1.086 4.810 -2.73 +0.40", "Si21 0.011 0.187 5.390 +2.73 +0.44", "C22 0.004 -1.572 -5.283 -2.72 +0.49"]}, "references": {"P_Si(+1)": "One P lies on a 4-fold site of Si, with 4 C at 1.82 Å. The site of Si that holds P is of kind 1 of 2, which has 4 C at 1.88 to 1.89 Å in the perfect crystal."}, "primitive_cell_Å": ["3.0779 0.0000 0.0000", "-1.5390 2.6655 0.0000", "0.0000 0.0000 10.0772"], "supercell_matrix": [[0, 4, 0], [2, -1, -1], [-5, -2, 0]], "nearest_image_Å": 12.3}, "run_times": ["r²SCAN relaxation in VASP, with core levels and a triplet's single point, 2 runs (160 to 161 atoms): 224 to 429 s each on 16 vCPUs (Intel Xeon).", "r²SCAN relaxation of the perfect cell in VASP, with core levels and Bader charges (160 atoms): 369 s on 16 vCPUs (AMD EPYC).", "r²SCAN single point in VASP, and its Bader charges in critic2, 3 runs (160 to 161 atoms): 144 to 301 s each on 16 vCPUs (AMD EPYC, Intel Xeon).", "r²SCAN single points without a core hole and with each, in VASP, from a semilocal warm-up, 4 runs (160 to 161 atoms): 296 to 752 s each on 16 vCPUs (AMD EPYC, Intel Xeon).", "HSE06 single point without a core hole, in VASP, from a semilocal warm-up, 3 runs (160 to 161 atoms): 537 to 651 s each on 16 vCPUs (AMD EPYC).", "HSE06 single point with a core hole, in VASP, from a semilocal warm-up, 8 runs (160 to 161 atoms): 297 to 755 s each on 16 vCPUs (AMD EPYC, Intel Xeon).", "PBEsol single points without a core hole and with each, in VASP, from a semilocal warm-up, 4 runs (160 to 161 atoms): 174 to 292 s each on 16 vCPUs (AMD EPYC).", "PBEsol single point without a core hole, in VASP, from a semilocal warm-up (160 atoms): 72 s on 16 vCPUs (AMD EPYC)."]}